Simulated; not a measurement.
{"formula": "YFeCo3B", "space_group": "P6/mmm", "property": "surface energy and work function", "of": {"face": "(0 0 0 1)", "terminations": ["3 Co, with YB2 at 1.45 Å beneath it as cut", "YFe2, with 3 Co at 1.95 Å beneath it as cut"]}, "method": {"name": "r²SCAN on a slab", "program": "dft", "known_error": "In our r²SCAN tests on four faces of Fe and Ni, work functions were 0.25 to 1.0 eV too low, and Fe's mean surface energy matched measurement; other magnets' are untested."}, "notes": ["The slab was started in the crystal's magnetic order, and no other was tried at the face.", "The surface stress is rough: in our test on one face of a metal, it went from 0.8 to 1.9 N/m with the mesh and the thickness.", "The moments are sizes, for each element's outermost atoms, however deep those lie. Each is within a sphere whose radius is about 0.4 of its atom's shortest bond, so a change in that bond at the face changes the value by that alone.", "The cut breaks 27.0 Fe–Co (2.44 Å), 27.0 Y–Co (3.20 Å) and 4.5 Y–Y (3.40 Å) bonds per nm², for the two new faces together.", "The slab's two sides differ, so its energy and stress are their means, and any pair of numbers is in the order of the terminations.", "The slab is bare and stoichiometric. A learned potential (PET-OMat) chose its cut and starting positions, from which r²SCAN relaxed it, with its middle held. A reconstruction may have been missed, and no other thickness was tried.", "The remaining notes are on the crystal's structure and ground state.", "r²SCAN puts the magnetic metals Cr, Fe and Co too low in energy beside many of their compounds, so one that has been made can seem unstable, most of all where that element is among its competing phases.", "r²SCAN can give a metal moments that are too large, or that the real one lacks, and can choose the wrong order."], "values": {"mean_surface_energy_J_per_m2": 2.34, "work_function_eV": [4.67, 4.05], "mean_tensile_surface_stress_averaged_over_directions_N_per_m": 0.6, "outer_atoms_move_out_from_slab_middle_A": [{"Co": -0.04}, {"Y": 0.02, "Fe": -0.1}], "moment_within_spheres_of_topmost_atoms_μB": [{"Co": 1.38, "Fe": 2.96}, {"Co": 1.37, "Fe": 2.9}], "their_moment_within_spheres_in_the_crystal_μB": [{"Co": 1.41, "Fe": 2.94}, {"Co": 1.41, "Fe": 2.94}]}, "structure": {"cell": {"a": 5.061, "c": 6.804}, "sites": [["Y", "1a", 0, 0, 0], ["Y", "1b", 0, 0, 0.5], ["Fe", "2c", "1/3", "2/3", 0], ["Co", "6i", 0.5, 0, 0.2869], ["B", "2d", "1/3", "2/3", 0.5]], "relaxed_in": "r²SCAN", "starting_structure": "a calculated one from the Materials Project", "slab": {"atoms": 24, "thickness_A": 13.6, "surface_cell": {"a": 5.06, "b": 5.06, "gamma": 120.0}}}, "ground_state": {"method": "r²SCAN", "program": "dft", "energy_above_hull_meV_per_atom": 74, "magnetic_order": "antiferromagnetic"}, "run_times": {"this_property": ["The learned potential PET-OMat, first guess at the structure, which DFT may not use (24 atoms): 11 s on 4 vCPUs (AMD EPYC).", "The learned potential PET-OMat, screening and relaxations of candidate slabs, 3 runs (at most 96 atoms): from 60 s (1 face) to 2.3 min (5 faces) on 16 vCPUs (AMD EPYC), summing to 4.4 min.", "r²SCAN relaxation in a fixed cell, 4 runs (spin-polarised, cell with vacuum): from 30 s (24 atoms, 64 k-points, 4 steps) to 8.2 min (72 atoms, 24 k-points, 6 steps) on 16 vCPUs (AMD EPYC), summing to 18 min.", "r²SCAN single point, 7 runs (spin-polarised): from 35 s (24 atoms, 605 k-points) to 9.4 min (72 atoms, 44 k-points, cell with vacuum) on 16 vCPUs (AMD EPYC), summing to 25 min.", "Together these used 13 vCPU-hours.", "These runs were for 4 cuts of its faces together."]}}